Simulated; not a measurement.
{"formula": "Zn2MoO4(SeO3)", "space_group": "P2_1", "property": "relaxed structure and ground state", "method": {"name": "MS2", "program": "VASP 6.6.1", "in_general": "The crystal is relaxed with density functional theory in VASP, a plane-wave PAW code, using MS2, a meta-GGA functional, with spin. DFT starts from a learned potential's guess (PET-MAD or PET-OMat) where that lies near the starting structure, and from the starting structure too where the guess goes far. A few collinear magnetic orders are tried wherever a moment survives, and the relaxation keeps the starting symmetry unless such an order lowers it. All this is at 0 K, for perfectly ordered crystals, without zero-point energy, spin–orbit coupling, a Hubbard U or long-range dispersion forces. VASP gives the energies, forces and stresses, and our own optimiser moves the atoms and the cell, with the stress corrected for the finite cutoff. In our tests, runs on one structure settled in states up to 0.17 eV per atom apart, and volumes were up to 8% too small."}, "values": {"volume_Å3_per_atom": 13.91, "density_g_per_cm3": 4.53, "formation_energy_eV_per_atom": -1.477, "band_gap_eV": 3.94, "least_direct_gap_eV": 3.94, "magnetic_order": "none"}, "structure": {"cell": {"a": 5.13, "b": 8.354, "c": 7.223, "beta": 98.56}, "sites": [["Zn", "2a", 0.0367, 0, 0.2735], ["Zn", "2a", 0.4373, 0.1778, 0.9825], ["Mo", "2a", 0.4279, 0.6659, 0.4854], ["Se", "2a", 0.0397, 0.8784, 0.8855], ["O", "2a", 0.1661, 0.3435, 0.949], ["O", "2a", 0.2081, 0.7002, 0.8805], ["O", "2a", 0.2206, 0.5152, 0.5535], ["O", "2a", 0.2533, 0.8467, 0.4515], ["O", "2a", 0.2596, 0.9791, 0.0499], ["O", "2a", 0.2918, 0.1882, 0.3371], ["O", "2a", 0.477, 0.1094, 0.7309]], "relaxed_in": "MS2", "starting_structure": "a measured one from the Crystallography Open Database", "before_relaxation": {"space_group": "P2_1", "cell": {"a": 5.181, "b": 8.324, "c": 7.154, "beta": 98.41}, "sites": [["Zn", "2a", 0.0326, 0, 0.2727], ["Zn", "2a", 0.4387, 0.1808, 0.9939], ["Mo", "2a", 0.4259, 0.6681, 0.4849], ["Se", "2a", 0.0429, 0.8792, 0.8822], ["O", "2a", 0.1622, 0.3446, 0.9532], ["O", "2a", 0.2018, 0.6987, 0.8757], ["O", "2a", 0.2207, 0.5145, 0.5447], ["O", "2a", 0.2507, 0.8475, 0.4551], ["O", "2a", 0.2667, 0.9731, 0.0444], ["O", "2a", 0.304, 0.1872, 0.3297], ["O", "2a", 0.4735, 0.1173, 0.7305]]}}, "measured": ["Measured at 293 K: a = 5.181 Å, b = 8.324 Å, c = 7.154 Å and β = 98.41° (Nguyen et al., Inorganic Chemistry, 2011; COD 4325286). The relaxed volume is 0.3% larger. In the measured cell, the relaxed fractional coordinates put every atom within 0.09 Å of its measured place."], "notes_on_the_results": {"notes": ["Relaxed Zn₂MoO₄(SeO₃): space group P2_1, 22 atoms in the primitive cell, 13.91 Å³ per atom, 4.53 g/cm³", "Neighbours: Zn1 has 6 O at 1.95 to 2.28 Å [ZnO₆ octahedron, uneven bonds, angles 69 to 106°]. Zn2 has 5 O (4 at 1.94 to 1.99 and 1 at 2.77 Å) [1 more O at 2.99 Å]. Mo has 4 O at 1.75 to 1.79 Å [MoO₄ tetrahedron]. Se has 3 O (1 at 1.72 and 2 at 1.73 Å) [SeO₃ trigonal pyramid]. O1 and O2 have 1 Se at 1.72 to 1.73 Å and 2 Zn (1 at 1.95 and 1 at 2.21 to 2.28 Å). O3, O4 and O7 have 1 Mo at 1.75 to 1.77 Å and 1 Zn at 1.94 to 2.03 Å (Mo–O–Zn 136 to 149°). O5 has 1 Se at 1.73 Å and 2 Zn at 1.99 and 2.12 Å. O6 has 1 Mo at 1.79 Å and 2 Zn at 2.05 and 2.77 Å. The shortest Zn–Mo distance is 3.33 Å and Zn–Zn 3.48 Å.", "Formation energy: −1.477 eV per atom, from hcp Zn (space group P6_3/mmc), bcc Mo (space group Im-3m), trigonal Se (space group P3_121) and O₂ molecules.", "Magnetism: no moments survive from a start with parallel spins.", "Band gap (MS2): 3.94 eV, direct, at Γ. The valence bands are as high at a point near k = (0.01, 0.17, −0.05), to within 0.01 eV. Here k is in the reciprocal axes of the conventional cell."]}, "run_times": {"this_calculation": ["The learned potential PET-MAD, first guess at the structure, which DFT may not use (22 atoms): 18 s on 4 vCPUs (AMD EPYC).", "VASP, MS2 single point (22 atoms, 20 k-points, spin-polarised, light settings): 7.2 min on 4 vCPUs (Intel Xeon).", "VASP, MS2 single point (22 atoms, 72 k-points): 9.4 min on 16 vCPUs (AMD EPYC).", "The learned potential PET-OMat, finite-difference Hessian to precondition DFT's relaxation (22 atoms): 11 s on 4 vCPUs (AMD EPYC).", "VASP, MS2 relaxation (22 atoms, 20 k-points, 5 steps): 9.0 min on 16 vCPUs (Intel Xeon).", "VASP, MS2 single point with band energies (22 atoms, 36 k-points, bands at 108 k-points): 26 min on 16 vCPUs (AMD EPYC).", "Together these used 12 vCPU-hours."]}}